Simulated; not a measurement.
{"formula": "BaB6", "space_group": "Pm-3m", "property": "Seebeck coefficient against doping and temperature", "of": {"carriers": "electrons"}, "method": {"name": "Boltzmann equation at a constant relaxation time, on HSE06's bands with spin–orbit coupling, as our own script fitted them to its levels and r²SCAN's", "program": "The DFT code and BoltzTraP2 26.3.1", "known_error": "In our tests on five undoped semimetals at 300 K, it had the wrong sign in two, and missed the measured coefficients by 8 to 79 μV/K, while it gave another, Fe₂VAl, a false gap of about 1 eV. In later tests with the DFT code on ScAs and WSi₂, whose bands overlap by over 1 eV, it had the right signs, and missed their small coefficients by up to 7 μV/K. In our tests on 16 doped crystals with gaps under 1 eV in r²SCAN, it missed 66 measured coefficients by 20 μV/K in the median, and nine in ten by under 70."}, "notes": ["BoltzTraP2 interpolated the bands from 112 k-points that symmetry leaves distinct, and misses further points near the edges by about 1 meV.", "The undoped values hang on the gap, and the coefficient above all on the assumption that electrons and holes have the same relaxation time. At 300 K they hold only for a perfect crystal, since a real one's defects can outnumber so few carriers.", "Each mass is that of one parabolic band with as many electrons and the same conductivity or Seebeck coefficient. Those are of the electrons alone, and count the undoped crystal's own among them.", "While one sign of carrier conducts, the coefficient depends on how the relaxation time changes with energy, and not on its length. The second set of values has scattering in proportion to the density of states, which in doped crystals missed measurements by more, nearly always falling short, and sometimes had the wrong sign.", "The highest power factor is sought among the dopings of 10¹⁷ to 10²¹ per cm³ that give the coefficient the carriers' own sign, and leave the Fermi level within 0.5 eV of the gap.", "Doping only moves the Fermi level in the static crystal's bands, which is crude at 10²¹ per cm³. Phonon drag and polarons are left out, and whether the crystal can be so doped or so heated isn't calculated."], "caution": "Some of these results are doubtful; see the notes after them.", "structure": {"cell": {"a": 4.268}, "sites": [["Ba", "1a", 0, 0, 0], ["B", "6f", 0.2058, 0.5, 0.5]], "relaxed_in": "r²SCAN", "starting_structure": "a measured one from the Crystallography Open Database"}, "values": {"net_doping_per_cm3": [1e+18, 1e+19, 1e+20, 1e+21], "seebeck_coefficient_microvolt_per_K": {"300 K": [-418, -226, -75, null], "600 K": [-213, -303, -134, null], "900 K": [-70, -200, -176, null]}, "seebeck_coefficient_with_scattering_by_density_of_states_microvolt_per_K": {"300 K": [-369, -182, -50, null], "600 K": [-321, -262, -98, null], "900 K": [-222, -246, -135, null]}, "conductivity_over_relaxation_time_1e18_per_ohm_m_s": {"300 K": [0.11, 1.1, 11, null], "600 K": [0.24, 1.1, 10, null], "900 K": [1.3, 1.7, 10, null]}, "undoped_seebeck_coefficient_microvolt_per_K": {"300 K": -57, "600 K": -43, "900 K": -48}, "undoped_seebeck_coefficient_with_scattering_by_density_of_states_microvolt_per_K": {"300 K": -378, "600 K": -252, "900 K": -214}, "undoped_conductivity_over_relaxation_time_1e18_per_ohm_m_s": {"300 K": 0.0016, "600 K": 0.2, "900 K": 1.3}, "undoped_carriers_of_each_sign_per_cm3": {"300 K": 7800000000000000.0, "600 K": 1.1e+18, "900 K": 7.7e+18}, "fermi_level_above_the_conduction_band_bottom_eV": {"300 K": [-0.06, 0.01, 0.13, null], "600 K": [-0.15, -0.05, 0.12, null], "900 K": [-0.15, -0.1, 0.09, null]}, "conductivity_mass_in_electron_masses": {"300 K": [0.25, 0.26, 0.26, null], "600 K": [0.26, 0.26, 0.27, null], "900 K": [0.27, 0.27, 0.27, null]}, "seebeck_mass_in_electron_masses": {"300 K": [0.55, 0.56, 0.56, null], "600 K": [0.56, 0.56, 0.56, null], "900 K": [0.56, 0.56, 0.57, null]}, "highest_power_factor_over_relaxation_time_1e10_W_per_m_K2_s": {"300 K": 6.9, "600 K": 19, "900 K": 34}, "doping_at_that_power_factor_per_cm3": {"300 K": 4e+19, "600 K": 1e+20, "900 K": 2e+20}, "seebeck_coefficient_at_that_power_factor_microvolt_per_K": {"300 K": -133, "600 K": -132, "900 K": -130}, "gap_of_these_bands_eV": 0.4}, "ground_state": {"method": "r²SCAN", "program": "dft", "energy_above_hull_meV_per_atom": 0, "magnetic_order": "none"}, "notes_on_the_results": {"notes": ["The bands are r²SCAN's, corrected by a fit to HSE06's own levels at 58 k-points. Near the edges the fit misses a point that is left out of it by about 1 meV, on average.", "The bands have a gap of 0.40 eV, against a gap of 0.03 eV in r²SCAN with spin–orbit coupling.", "Within 0.3 eV of their bottom, the conduction bands have minima at X (3 valleys). Valleys with a barrier of under 15 meV between them count as one.", "If the real crystal has a gap, even HSE06 may leave it too narrow or closed, since the structure was relaxed without one, which can move the bonds that set it.", "The undoped crystal's own electrons and holes change the coefficient by 10 μV/K or more up to 10¹⁸ per cm³ at 600 K and up to 10¹⁹ at 900 K, and the second set's often at heavier doping and lower temperature too. Those values hang on the gap, and on giving electrons and holes the same relaxation time.", "A null Seebeck coefficient at one doping is where the Fermi level would lie over 0.5 eV beyond the gap, which wasn't calculated.", "The remaining notes are on the crystal's structure and ground state.", "The ground state's bands, in r²SCAN, touch or overlap only slightly, and that functional can close a real gap."]}, "run_times": {"this_property": ["r²SCAN+SOC single point with band energies, 4 runs (7 atoms, 256 k-points): from 9 s (bands at 4 k-points) to 12 s (bands at 39 k-points) on 4 vCPUs (AMD EPYC), summing to 40 s.", "r²SCAN+SOC single point with band energies (7 atoms, 256 k-points, bands at 73 k-points): 8 s on 16 vCPUs (AMD EPYC).", "Gaussian-process model of a hybrid's correction to the bands, 3 runs: 1 to 2 s each on 4 vCPUs (AMD EPYC), summing to 5 s.", "HSE06+SOC single point with band energies, 2 runs (7 atoms, 5×5×5 k-mesh, light settings): 31 s (bands at 28 k-points) and 31 s (bands at 20 k-points) on 16 vCPUs (AMD EPYC).", "BoltzTraP2, band interpolation and Boltzmann transport (7 atoms, 4 bands, 112 irreducible k-points): 10 s on 4 vCPUs (AMD EPYC).", "BoltzTraP2, band interpolation and search for valleys (7 atoms, 4 bands, 112 irreducible k-points): 9 s on 4 vCPUs (AMD EPYC).", "Together these used 23 vCPU-minutes."]}}